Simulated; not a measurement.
{"film": "amorphous In–Ga oxide (In:Ga = 3:1)", "defect": "one added H", "method": "Plane-wave PAW DFT in VASP 6.6.1, with the potentials In_d, Ga_d_GW, Zn, O and H, at 450 eV, in a periodic amorphous cell of about 72 metal atoms, made self-consistent at the one k-point (¼, ¼, ¼). Each run begins with a rough one in PBEsol, which in a charged cell gives a BRMIX warning, as it starts from neutral atoms. Every run is a single point at a structure that r²SCAN relaxed in our DFT code, in a cell that a learned potential had quenched. A defect's structure is a minimum from a search about one site. It needn't be the lowest there, nor its charge the stable one. The cell has one defect for about 100 O, and a uniform background cancels any charge. Its O are matched to the perfect film's by the least movement, which also names any vacant site, and a distance from the defect is from the nearest of that site and its H. r²SCAN and LAK are meta-GGAs, and HSE06 is a screened hybrid. A quadrupole coupling, as NMR sees it, is C_Q = eQV_zz/h, where V_zz is the largest principal value in size of the electric field gradient at the nucleus, with the atoms at rest and no spin. η is that tensor's asymmetry, from 0 to 1, and near 1 the sign of C_Q means little. Q is 2.85783 for ²H, −25.58 for ¹⁷O, 772 for ¹¹⁵In, 107 for ⁷¹Ga and 122 for ⁶⁷Zn, in mb (Pyykkö, Mol. Phys. 116, 1328, 2018), the last good to 8%. The cores are frozen, so their polarisation is left out. The atoms described are any H, any hydroxyl's O, the nearest metal to any H on metal and, where electrons are trapped, the nearby metal or pair of metals whose spheres gain most s electrons in r²SCAN. Beside an H, those must also match the metals that hold the electrons in our DFT code. If that leaves no O or no metal, the most changed one is added, which is that within 4 Å whose 1s level the defect moves most, up or down. In, Ga and Zn count as bonded to O within 2.65, 2.35 and 2.5 Å, and to H within 2.45, 2.2 and 2.25, and H to O within 1.3.", "film's_making": "The film is modelled by 8 cubic, periodic and stoichiometric cells of 180 atoms, with no surface and no hydrogen of their own. A learned potential cooled each from a melt, at 10 K/ps from 1,900 to 700 K, at no pressure. r²SCAN relaxed the cells to zero pressure, though a cube keeps a shear stress of about 1 GPa, and aged them: it put a vacancy (neutral, and +2) or a proton at each O, or a hydride beside each metal atom, relaxed, undid that and relaxed again, and kept any form that was over 0.04 eV lower with no O–O or metal–metal bond. A wider search can still find lower ones. A sputtered or ALD film isn't made so, and its structure may differ.", "known_errors": "Against PySCF's r²SCAN with all electrons in 11 small molecules, the gradients at In, Ga and Zn were on average 10 to 12% too small with the usual potentials, and 2 to 4% with semicore ones, which free the next s and p shells. With either they were about 4% too small at O, and 3% too large at H. In four cells of amorphous InGaZnO₄, semicore potentials raised In's by 10%, Ga's by 9% and Zn's by 4%. No value here is corrected for that. In five defects' cells with the usual potentials, a cutoff of 600 eV or four k-points moved an element's in r²SCAN by under 1% on average. No larger cell was tried, and no second code has repeated a film.", "lab_check": "Against seven measured couplings of Zn, Ga and O in crystalline oxides and hydroxides, r²SCAN's median miss was 20%, which misses our bar of 15%, LAK's 20% and HSE06's 18%. r²SCAN's were 20 to 26% too small at three Ga, 43% at the one Zn, and up to 17% too large at three O. With semicore potentials, which we tried afterwards, its median miss was 18%. We found none at In or H, or in a film.", "series": "Quadrupole couplings: added H atoms in amorphous In–Ga oxide (In:Ga = 3:1)", "cell": {"name": "cell 7, site 149", "atoms_with_no_defect": "In54 Ga18 O108", "side_Å": 13.26, "film's_density_g/cm³": 6.51}, "charge": "−1", "hydrogen_is": "H on metal", "atoms_within_4_Å_of_the_defect_or_described_below,_by_their_numbers_in_this_cell,_xyz_in_Å": "H 180: 0.00 0.00 0.00; Ga 62: -0.93 -0.91 -0.85; In 17: 1.65 -1.56 -0.15; O 128: 1.89 0.23 -1.29; O 148: -0.38 1.56 1.69; O 140: -0.07 -2.24 1.15; O 149: -2.58 -0.83 0.03; O 85: -1.53 -0.10 -2.37; O 160: 0.12 -2.40 -1.52; In 0: -2.39 0.78 1.60; Ga 71: -0.46 -1.73 2.87; O 127: -2.83 1.85 -0.14; In 28: 0.35 3.35 0.93; O 103: 2.84 1.32 1.67; In 5: 1.05 1.16 3.21; In 8: 3.29 1.48 -0.35; O 134: 3.20 -1.56 1.22; O 96: -2.06 -0.71 3.10; In 43: -3.48 0.61 -1.73; O 179: 2.19 3.29 -0.26", "about_this_form": ["This form came from a search for H on metal, which usually isn't the lowest at this charge: in r²SCAN a hydroxyl beside a metal–metal bond is often lower.", "The film doesn't go back once this defect is undone, so its changes include a lasting rearrangement."], "nuclei": [{"nucleus": "²H of atom 180", "is": "an H on metal", "neighbours_(and_how_many_O_each_metal_has)": "Ga at 1.55 Å (3 O), In at 2.28 Å (5 O); nearest O at 2.30 and 2.33 Å", "C_Q_MHz": {"r²SCAN": 0.07, "LAK": 0.073, "HSE06": 0.07}, "η": {"r²SCAN": 0.27, "LAK": 0.27, "HSE06": 0.28}}, {"nucleus": "¹⁷O of atom 128", "is": "the most changed O within 4 Å", "neighbours_(and_how_many_O_each_metal_has)": "In at 2.10 Å (5 O), In at 2.13 Å (6 O), In at 2.14 Å (5 O)", "from_the_defect_Å": 2.3, "in_the_perfect_film": "Ga at 1.98 Å (5 O), In at 2.08 Å (4 O), In at 2.38 Å (6 O), In at 2.48 Å (6 O)", "moved_from_there_Å": 0.78, "in_the_perfect_film_in_r²SCAN": {"C_Q_MHz": -4.21, "η": 0.54}, "C_Q_MHz": {"r²SCAN": 4.05, "LAK": 3.87, "HSE06": 4.19}, "η": {"r²SCAN": 0.32, "LAK": 0.35, "HSE06": 0.3}}, {"nucleus": "⁷¹Ga of atom 62", "is": "the nearest metal to an H on metal", "neighbours": "O at 1.82, 1.88 and 1.94 Å; H at 1.55 Å; nearest metal In at 2.75 Å", "from_the_defect_Å": 1.55, "in_the_perfect_film": "O at 1.86, 1.98, 1.98, 1.98 and 2.03 Å; nearest metal In at 2.83 Å", "moved_from_there_Å": 0.43, "in_the_perfect_film_in_r²SCAN": {"C_Q_MHz": 24.1, "η": 0.56}, "C_Q_MHz": {"r²SCAN": -25.5, "LAK": -25.7, "HSE06": -26.2}, "η": {"r²SCAN": 0.53, "LAK": 0.53, "HSE06": 0.52}}], "other_atoms_within_4_Å": {"columns": "the atom (and its neighbours), its distance from the defect in Å, C_Q in MHz in the perfect film in r²SCAN, the same here in r²SCAN, LAK and HSE06, and η here in r²SCAN", "rows": ["In 17 (5 O and 1 H, was 6 O) 2.28 208 243 239 257 0.57", "O 148 (In3) 2.33 4.87 6.23 5.85 6.53 0.33", "O 140 (In2Ga, was InGa2) 2.52 -5.17 4.93 4.76 5.09 0.89", "O 149 (In2Ga2) 2.71 -3.77 -2.47 -2.34 -2.53 0.93", "O 85 (In2Ga) 2.82 5.47 5.15 4.75 5.43 0.50", "O 160 (In2Ga2) 2.84 -2.63 -3.05 -2.97 -3.10 0.66", "In 0 (6 O) 2.98 -180 -194 -193 -204 0.38", "Ga 71 (4 O) 3.39 -9.5 -11.2 -11.4 -11.9 0.39", "O 127 (In3) 3.39 3.63 3.71 3.41 3.91 0.48", "In 28 (5 O) 3.49 -238 -251 -248 -268 0.56", "O 103 (In4) 3.55 -1.45 -1.63 -1.53 -1.76 0.28", "In 5 (6 O) 3.57 149 190 187 202 0.73", "In 8 (5 O, was 4 O) 3.62 -242 -252 -248 -263 0.83", "O 134 (In4) 3.76 -3.89 -2.94 -2.74 -3.10 0.51", "O 96 (In3Ga) 3.79 -3.22 -3.18 -3.10 -3.23 0.86", "In 43 (6 O) 3.93 -230 203 200 212 0.74", "O 179 (In3Ga) 3.96 2.23 -2.53 -2.46 -2.61 0.49"]}, "run_times": ["r²SCAN ground state, with core levels and field gradients, in VASP, 2 runs (180 to 181 atoms): 654 to 684 s each on 16 vCPUs (AMD EPYC, Intel Xeon).", "LAK ground state, with core levels and field gradients, in VASP (181 atoms): 911 s on 16 vCPUs (Intel Xeon).", "HSE06 ground state, with core levels and field gradients, in VASP (181 atoms): 4,373 s on 16 vCPUs (AMD EPYC)."]}